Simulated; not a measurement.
{"property": "how strain changes a hop's barrier", "host": "4H-SiC", "formula": "SiC", "defect": "Sn on a site of Si paired with a vacancy of Si", "symbol": "Sn_Si–v_Si", "method": "Plane-wave PAW DFT, in a supercell of 160 sites with one k-point away from Γ, Gaussian smearing of 0.01 eV and no symmetry, at 0 K and without vibrations, dispersion or spin–orbit coupling. The starts are the lowest form and the highest saddle of the lowest path for long-range travel that a search with elastic bands had found in r²SCAN, without strain and with an older build. That path keeps the vacancy within 4.4 Å of the guest. r²SCAN relaxed the atoms to 0.005 eV/Å without strain, and to 0.01 at each strain of the series. The saddle, to twice those forces, came from a minimum-mode search that tested its curvature and order once but not its ends, and was mostly followed by relaxations across that mode and our own Newton steps along it. HSE06 and PBEsol each moved the atoms again, without strain. Each method has its own lattice and elastic constants, and its cutoff's middle is 450 eV in r²SCAN, 390 eV in HSE06 and 390 eV in PBEsol. Each relaxed cell was searched for lower electronic states, with an open shell's net spin held. A strained one starts from the unstrained structure and magnetic order, so another form may come lower under strain. Dipoles come from the stress less the perfect supercell's, averaged over the defect's own symmetry.", "known_error": "This kind missed its check against measurements. The main methods missed five measured migration volumes, all small, by 93% of their mean size on average. Only one was in a host with a gap, germanium, where r²SCAN has the right sign but over twice the size. No saddle's anisotropy was checked. A migration volume can depend on the supercell's size, mostly in oxides and Ge. In r²SCAN a larger supercell changed 13 of 77 migration volumes by over 10% and 0.5 Å³, with a median of 19% among those. Ten of them were among the 32 in oxides, and two among the five in Ge.", "definitions": "Strain and stress are positive in tension. The conventional cell's a lies along x and its b in the plane of x and y, and tensors are listed as xx, yy, zz, yz, xz and xy. The elastic dipole is minus the formation energy's slope in the strain, with the atoms' chemical potentials fixed. The relaxation volume is that energy's slope in the pressure, where 1 Å³ is 6.24 meV/GPa. It's the crystal's change of volume at a fixed number of sites. An atom's listed neighbours are only its nearest, and may leave out bonds that are over about a tenth longer. So these volumes and the series leave out the new site that a vacancy's atom may take elsewhere, which its formation volume and enthalpy would include. The barrier is the saddle's energy over the lowest form's, which needn't lie beside it, and leaves out the defect's formation. The migration dipole is the saddle's less the mean over the lowest form's orientations, and a positive migration volume means that pressure raises the barrier. Under biaxial strain the crystal is a film on the named plane with a free face, and under uniaxial stress a bar along the named direction with free sides, both by linear elasticity. Slopes are for the printed orientation under each equivalent plane or direction. The series takes at each sign the one that lowers the energy most, as if the defect could turn, and does so for the form and the saddle separately, so it gives the easiest copy of this hop, which needn't be enough for long-range travel. The barrier's slopes hold only while a strain splits the lowest form's orientations by less than kT.", "notes": ["Another saddle on the path lay within 0.15 eV of this one, and could become the highest under strain.", "Another path's top lay within 0.15 eV of this saddle, and could come lower under strain.", "This charge needn't be the stable one at a given Fermi level.", "Without strain, one such path runs only within one plane, or any equivalent one, and the search found none as low that spreads further.", "All the methods share a supercell and k-point that needn't have the host's symmetry. Where an unpaired electron has nearly equal orbitals to choose from, that can pick one or turn the dipole."], "host_crystal": {"space_group": "P6_3mc", "a_b_c_Å": {"r²SCAN": [3.078, 3.078, 10.077], "HSE06": [3.073, 3.073, 10.056], "PBEsol": [3.078, 3.078, 10.075]}, "volume_per_atom_Å3": {"r²SCAN": 10.33, "HSE06": 10.28, "PBEsol": 10.33}, "bulk_modulus_GPa": {"r²SCAN": 227, "HSE06": 233, "PBEsol": 222}, "elastic_constants_in_r²SCAN_GPa": {"C11": 524, "C12": 108, "C13": 51, "C33": 573, "C44": 172, "C66": 208}, "band_gap_eV": {"r²SCAN": 2.61, "HSE06": 3.15, "PBEsol": 2.12}, "gap_under_pressure_meV_per_GPa": {"r²SCAN": 2.2, "HSE06": 2.4, "PBEsol": 1.1}}, "lowest_form": {"charge": 0, "net_spin_μB": 2, "structure_in_r²SCAN": {"point_group_within_0.04_Å": "1", "in_words": "One Sn has 3 C at 2.16 to 2.20 Å and 2 Si at 2.74 to 2.75 Å, and lies 0.47 Å from a site of Si, which in the perfect crystal has 4 neighbours at a mean 1.89 Å. One C has 3 C at 1.58 to 1.59 Å, and lies 0.44 Å from a site of Si, which in the perfect crystal has 4 neighbours at a mean 1.89 Å. A site of C, which in the perfect crystal has 4 neighbours at a mean 1.89 Å, is empty, with 1 Sn at 1.42 Å, 2 Si at 1.99 Å and 1 C at 2.33 Å from its middle. The largest moments, in μB, are 0.49 on C, 0.22 on Si, 0.22 on Si and 0.12 on Sn.", "nearest_atoms_Å": ["C 1.66 -0.52 0.38", "Sn -1.43 -0.06 0.03", "C 2.72 0.43 -0.30", "C 1.36 -1.92 -0.32", "C 1.39 -0.35 1.93", "Si -0.29 2.43 0.31", "Si -0.30 0.53 -2.40", "C -3.40 0.68 -0.48", "C -1.72 -2.16 -0.47", "C -1.72 -0.29 2.20"]}, "Bader_charges_and_volumes_in_r²SCAN": "Sn +1.19 e and 16.0 Å³; C -0.11 e and 9.0 Å³; the perfect host's C -2.89 e and 16.4 Å³; the perfect host's Si +2.89 e and 4.2 Å³", "elastic_dipole_eV": {"r²SCAN": [-1.1, -2.5, 0.8, 2.4, 9.7, -11.1], "HSE06": [-1.6, -3.1, 0.0, 2.3, 9.8, -11.1], "PBEsol": [-2.1, -3.4, -0.4, 2.0, 8.9, -10.1]}, "relaxation_volume_Å3": {"r²SCAN": -0.7, "HSE06": -1.1, "PBEsol": -1.4}}, "saddle": {"charge": 0, "net_spin_μB": 2, "structure_in_r²SCAN": {"point_group_within_0.04_Å": "1", "in_words": "One Sn has 4 C at 2.08 to 2.11 Å, and lies on a site of Si, which in the perfect crystal has 4 neighbours at a mean 1.89 Å. One Si lies between the sites, with 1 C at 1.80 Å and 1 C at 2.04 Å. A site of Si, which in the perfect crystal has 4 neighbours at a mean 1.89 Å, is empty, with 4 C at 1.82 to 2.08 Å from its middle. A site of Si, which in the perfect crystal has 4 neighbours at a mean 1.89 Å, is empty, with 4 C at 1.91 to 2.10 Å from its middle. The host's other largest moves are C by 0.32 Å. The largest moments, in μB, are 0.55 on C, 0.54 on C, -0.50 on C and 0.18 on C.", "nearest_atoms_Å": ["Si 0.76 0.50 0.07", "Sn -2.24 -0.75 -0.85", "C 0.74 -0.95 1.13", "C -0.57 0.34 -1.47", "C -0.79 1.87 0.89", "C 2.28 1.87 0.88", "C 2.31 0.25 -1.44", "C 0.73 -2.74 -1.54", "C -2.33 -0.79 1.23", "C -2.33 -2.72 -1.55", "C 0.74 0.99 3.75", "C -3.99 0.21 -1.55"]}, "Bader_charges_and_volumes_in_r²SCAN": "Sn +1.65 e and 13.4 Å³; Si +2.57 e and 5.6 Å³", "elastic_dipole_eV": {"r²SCAN": [8.1, 26.1, 13.2, -11.7, -1.0, 1.1], "HSE06": [7.7, 26.5, 13.3, -11.9, -1.1, 1.1], "PBEsol": [6.5, 23.7, 10.1, -12.3, -0.7, 1.1]}, "relaxation_volume_Å3": {"r²SCAN": 11.2, "HSE06": 10.9, "PBEsol": 9.7}}, "hop": {"largest_moves_between_its_ends": "Si by (0.1, -1.8, -2.5) Å", "barrier_eV": {"r²SCAN": 5.69, "HSE06": 6.32, "PBEsol": 6.23}, "migration_dipole_eV": {"r²SCAN": [9.9, 27.9, 12.4, -11.7, -1.0, 1.1], "HSE06": [10.1, 28.9, 13.3, -11.9, -1.1, 1.1], "PBEsol": [9.3, 26.5, 10.5, -12.3, -0.7, 1.1]}, "migration_volume_Å3": {"r²SCAN": 11.8, "HSE06": 12.0, "PBEsol": 11.1}, "slopes_of_the_barrier": {"meV_per_%_of_biaxial_strain": {"(0 0 1)": {"r²SCAN": -356, "HSE06": -363, "PBEsol": -335}}, "meV_per_%_of_strain_under_uniaxial_stress": {"[1 0 0]": {"r²SCAN": -34, "HSE06": -30, "PBEsol": -27}, "[1 1 0]": {"r²SCAN": -208, "HSE06": -212, "PBEsol": -194}, "[0 1 0]": {"r²SCAN": -186, "HSE06": -189, "PBEsol": -172}}}, "classical_rates_with_an_assumed_prefactor_of_1e13_per_s": {"at_400_°C": {"log10_of_hops_per_s": {"r²SCAN": -29.6, "HSE06": -34.3, "PBEsol": -33.7}, "factor_at_1_GPa_of_pressure": {"r²SCAN": 0.28, "HSE06": 0.28, "PBEsol": 0.3}, "range_of_the_methods_in_decades": 4.7}, "at_1000_°C": {"log10_of_hops_per_s": {"r²SCAN": -9.5, "HSE06": -12.0, "PBEsol": -11.7}, "factor_at_1_GPa_of_pressure": {"r²SCAN": 0.51, "HSE06": 0.51, "PBEsol": 0.53}, "range_of_the_methods_in_decades": 2.5}}}, "agreement_of_the_methods": "Each of the defect's volumes and slopes has 3 methods. Of the 7 that aren't close to zero, they agree on every sign, and their range is a median 9% of the largest size.", "series_in_r²SCAN": {"hydrostatic_pressure": {"volume_change_%": [-1.5, 0.0, 1.5], "pressure_GPa": [3.51, 0.0, -3.3], "lowest_form": {"change_in_formation_energy_meV": [-19, 0, 10], "mean_distance_from_Sn_to_its_3_nearest_C_Å": [2.175, 2.184, 2.194]}, "saddle": {"change_in_formation_energy_meV": [232, 0, -241], "mean_distance_from_Sn_to_its_4_nearest_C_Å": [2.088, 2.097, 2.106], "mean_distance_from_an_empty_site_of_Si_to_its_neighbours_less_any_that_has_left_its_site_Å": [1.961, 1.98, 1.999]}, "barrier_eV": [5.943, 5.692, 5.441]}, "biaxial_strain_on_(0 0 1)": {"strain_%": [-2.0, -1.0, 0.0, 1.0, 2.0], "stress_GPa": [-13.58, -6.51, 0.0, 5.98, 11.45], "volume_change_per_unit_strain": 1.82, "lowest_form": {"change_in_formation_energy_meV": [-159, -59, 0, 16, -13], "mean_distance_from_Sn_to_its_3_nearest_C_Å": [2.165, 2.175, 2.184, 2.193, 2.198]}, "saddle": {"change_in_formation_energy_meV": [563, 301, 0, -336, -706], "mean_distance_from_Sn_to_its_4_nearest_C_Å": [2.073, 2.085, 2.097, 2.109, 2.121], "mean_distance_from_an_empty_site_of_Si_to_its_neighbours_less_any_that_has_left_its_site_Å": [1.938, 1.958, 1.98, 2.002, 2.027]}, "barrier_eV": [6.414, 6.051, 5.692, 5.34, 4.998]}, "uniaxial_stress_along_[1 0 0]_unless_another_is_named": {"strain_%": [-1.0, 0.0, 1.0], "stress_GPa": [-5.12, 0.0, 4.86], "volume_change_per_unit_strain": 0.73, "lowest_form": {"direction": ["[1 1 0]", null, "[0 1 0]"], "change_in_formation_energy_meV": [-144, 0, -104], "mean_distance_from_Sn_to_its_3_nearest_C_Å": [2.179, 2.184, 2.19]}, "saddle": {"direction": ["[1 0 0]", null, "[1 1 0]"], "change_in_formation_energy_meV": [10, 0, -205], "mean_distance_from_Sn_to_its_4_nearest_C_Å": [2.092, 2.097, 2.103], "mean_distance_from_an_empty_site_of_Si_to_its_neighbours_less_any_that_has_left_its_site_Å": [1.972, 1.98, 1.989]}, "barrier_eV": [5.846, 5.692, 5.591]}}, "run_times": ["r²SCAN relaxation and search for lower states of the perfect supercell, in the DFT code (160 atoms): 68 s on 8 vCPUs (AMD EPYC).", "r²SCAN relaxation and search for lower states, in the DFT code (159 atoms): 625 s on 8 vCPUs (Intel Xeon).", "r²SCAN relaxations and searches for lower states under strain of the perfect supercell, in the DFT code, 5 runs (160 atoms): 83 to 167 s each on 8 vCPUs (AMD EPYC).", "r²SCAN relaxations and searches for lower states under strain, in the DFT code (159 atoms): 856 s on 8 vCPUs (AMD EPYC).", "r²SCAN saddle search and search for lower states, in the DFT code (159 atoms): 1,263 s on 8 vCPUs (Intel Xeon).", "r²SCAN saddle searches and searches for lower states under strain, in the DFT code (159 atoms): 5,392 s on 8 vCPUs (Intel Xeon).", "HSE06 relaxation and search for lower states of the perfect supercell, in the DFT code (160 atoms): 23 s on one H100.", "HSE06 relaxation and search for lower states, in the DFT code (159 atoms): 1,428 s on 8 vCPUs (Intel Xeon).", "HSE06 saddle search and search for lower states, in the DFT code (159 atoms): 1,056 s on 8 vCPUs (Intel Xeon).", "PBEsol relaxation and search for lower states of the perfect supercell, in the DFT code (160 atoms): 33 s on 8 vCPUs (AMD EPYC).", "PBEsol relaxation and search for lower states, in the DFT code (159 atoms): 75 s on 8 vCPUs (AMD EPYC).", "PBEsol saddle search and search for lower states, in the DFT code (159 atoms): 245 s on 8 vCPUs (AMD EPYC)."]}